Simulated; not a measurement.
{"material": "amorphous Ge₂₅Si₁₁Se₆₄", "nominal_atomic_percent": {"Ge": 25.0, "Se": 64.0, "Si": 11.0}, "how_its_cells_were_made": "A learned potential (a NEP) cooled 6 melts of about 100 atoms (starting temperature 1200 K) at 0.7 K/ps, under 0.3 GPa, and another, PET-MAD, annealed them. VASP, in r²SCAN+rVV10 without spin, then relaxed each glass's atoms and volume at 0 K. The melts were cooled under a load, which was chosen to bring six trial glasses near their measured densities. So fast a quench leaves more disorder than a real glass has, and the composition may really crystallise or unmix.", "cells": 6, "density": {"method": "The volume that VASP's r²SCAN+rVV10 gave after the learned potential's quench.", "known_error": "It was about 4% under the measured density in 32 chalcogenide glasses and films.", "g_per_cm3": 3.88}, "thermal_conductivity": {"method": "Calculated by the harmonic theory of Allen and Feldman, in r²SCAN+rVV10 without spin, by our plane-wave PAW DFT code. That relaxed each cell's atoms again at its volume, to 0.003 eV/Å, and found its force constants by perturbation theory, at 300 eV and Γ. They were interpolated to 4×4×4 wavevectors, with the long-ranged forces of the Born charges. A mode's diffusivity sums its couplings to the others by the heat flux, and we gave that sum's delta function a Gaussian's standard deviation of 0.43 to 0.45 meV, which is four spacings of the lower half of the modes. The modes have Bose–Einstein statistics, and the structure is frozen at every temperature. Anharmonicity, the long free paths of sound waves, any electrons' heat and a film's interfaces are left out.", "known_error": "It usually reads low, and it failed its check on changes. For about 35 chalcogenide glasses and films at room temperature, it gave a median of about 0.75 of the measured value, and 0.6 to 1.15 for eight in ten. Most bulk selenides read about 0.7, as did Ge₂Sb₂Te₅, the best-measured film, while one laboratory's films and two Te-rich glasses mostly read high. It followed the changes among bulk Ge–Ga–Se glasses, but among like tellurides it did worse than assuming none. Other temperatures are unchecked, and many such glasses soften or crystallise below 600 K.", "numerical_tests": "In tests on about ten chalcogenide cells, another k-point moved the value at 300 K by up to 4%, and the recommended 500 eV by about 1% at most. Leaving out the Born charges' forces lowered it by 2 to 6%. VASP's force constants, with our own sum, gave 7% more in one cell. Twice the atoms moved GeSe₂'s by −1 ± 3%.", "cautions": ["Some of these results are doubtful; see the notes after them."], "at_300_k_w_per_m_k": 0.154, "its_standard_error_over_the_cells": 0.003, "by_cell_at_300_k_w_per_m_k": {"1": 0.147, "2": 0.151, "3": 0.163, "4": 0.148, "5": 0.162, "6": 0.15}, "thermal_diffusivity_at_300_k_mm2_per_s": 0.123, "by_temperature_w_per_m_k": {"100 K": 0.135, "150 K": 0.145, "200 K": 0.15, "250 K": 0.152, "300 K": 0.154, "400 K": 0.155, "500 K": 0.156, "600 K": 0.156}, "notes_on_the_results": {"cautions": ["In cell 5, some interpolated modes away from Γ are imaginary, and are left out."]}}, "minimum_thermal_conductivity": {"method": "Cahill and Pohl's formula, for comparison, with the speeds of sound from Voigt's averages of VASP's r²SCAN+rVV10 elastic constants. For those a learned potential proposed how the ions follow a strain.", "known_error": "It reads high. For about 35 chalcogenides, the value at 300 K was a median 1.3 times the measured one, and 1.1 to 2.1 for eight in ten. Such cells' Young's moduli average about 14% under the measured ones, so the speeds are probably a little low.", "longitudinal_and_transverse_speeds_km_per_s": [2.27, 1.22], "at_300_k_w_per_m_k": 0.26, "at_high_temperature_w_per_m_k": 0.27}, "thermodynamics": {"method": "Our harmonic sums over the same r²SCAN+rVV10 modes of our DFT code, at constant volume.", "known_error": "They weren't checked against measurements. They leave out anharmonicity, expansion, the glass transition and the configurational entropy.", "heat_capacity_j_per_g_k": {"100 K": 0.22, "150 K": 0.269, "200 K": 0.296, "250 K": 0.311, "300 K": 0.321, "400 K": 0.332, "500 K": 0.337, "600 K": 0.34}, "vibrational_entropy_at_300_k_j_per_k_and_mole_of_atoms": 38.0, "zero_point_energy_mev_per_atom": 32.0}, "vibrations": {"method": "Our sums over the same harmonic r²SCAN+rVV10 modes and Allen–Feldman diffusivities of our DFT code, with the cells pooled. A participation ratio is 1 where all atoms share a mode's energy equally.", "known_error": "They weren't checked against measurements. In four cells of various glasses, VASP's wavenumbers agreed within about 5 cm⁻¹ (root mean square). So small a cell describes the lowest band poorly, and overstates a localised mode's participation ratio.", "columns": ["per cent of the modes", "their mean diffusivity in mm²/s", "per cent of the conductivity at 300 K", "their mean participation ratio at Γ", "per cent of the infrared intensity at Γ, by the Born charges of every cell"], "by_wavenumber_per_cm": {"0 to 50": [13.4, 0.33, 38.7, 0.42, 0.5], "50 to 100": [24.4, 0.177, 37.5, 0.43, 2.9], "100 to 150": [15.3, 0.105, 13.7, 0.35, 3.6], "150 to 200": [9.3, 0.036, 2.8, 0.16, 7.8], "200 to 250": [12.2, 0.022, 2.2, 0.12, 15.8], "250 to 300": [10.8, 0.04, 3.3, 0.12, 22.5], "300 to 350": [4.1, 0.015, 0.5, 0.07, 5.2], "350 to 400": [2.4, 0.017, 0.3, 0.04, 11.7], "400 to 450": [5.2, 0.026, 0.8, 0.04, 21.0], "450 to 500": [2.8, 0.017, 0.3, 0.04, 8.9], "500 to 550": [0.1, 0.003, 0.0, 0.03, 0.0]}}, "dielectric_response": {"method": "Perturbation theory in r²SCAN+rVV10 by our DFT code, on one shifted k-point, with the ions' part from the harmonic modes at Γ. One soft mode can dominate that part in a cell, so these are medians over every cell.", "known_error": "These weren't checked against measurements, and defect levels in a quenched cell's gap can inflate them. In 99 chalcogenide cells the electronic constant was a median 6% above that of a method in VASP, and the static one 9%. In cell 5, the program warned that the k-points may be too few for this response.", "electronic_dielectric_constant": 6.09, "static_dielectric_constant": 8.74, "mean_born_charges_e": {"Ge": 2.23, "Se": -1.26, "Si": 2.32}}, "run_times": ["r²SCAN+rVV10 relaxation, perturbation theory with a field and Allen–Feldman sums in our DFT code, 6 runs (100 atoms): 817 to 1,125 s each on 16 vCPUs (AMD EPYC)."]}